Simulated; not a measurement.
{"formula": "Sr2InIrO6", "space_group": "Fm-3m", "property": "magnetic ground state among collinear orders", "method": {"name": "r²SCAN", "program": "dft", "known_error": "On oxides and halides that come out as metals without a U in our tests, it told rightly whether a magnet has a net moment or is an antiferromagnet in 25 of 44, and gave moments to 32 of 38 that have no magnetic order. Its competing phases and elements may have used any of our builds. Put on one zero, their energies agreed within 0.13 meV per atom in nine of ten, but about one magnetic run in fifty ended in another state."}, "notes": ["The moments are spins alone, and a site's is that within a sphere whose radius is about 0.4 of its atom's shortest bond. That holds only a third to three quarters of a 4d or 5d ion's spin.", "The values with spin–orbit coupling rest on a further run, with no atom moved and the spins started along c. All the others leave it out.", "Without a U, r²SCAN can turn an insulating oxide or halide with moments into a metal.", "The magnetic orders were compared without spin–orbit coupling, which is strong on Ir, and can change which is lowest.", "r²SCAN can give a metal moments that are too large, or that the real one lacks, and can choose the wrong order."], "caution": "Some of these results are doubtful; see the notes after them.", "values": {"magnetic_order": "ferromagnetic", "kind_of_order_is_decided_in_this_method": true, "net_moment_μB_per_formula_unit": 2.0, "magnetisation_T": 0.18, "site_moments_μB": {"Ir": 0.84, "O": 0.12}, "spin_polarisation_at_fermi_level_percent": -100, "whole_band_gap_of_the_insulating_spin_eV": 1.59, "with_spin_orbit": {"sizes_of_spin_moments_μB": {"Ir": 0.69}, "net_spin_moment_μB_per_formula_unit": 1.63}, "without_it_on_the_same_k_points": {"sizes_of_spin_moments_μB": {"Ir": 0.84}, "net_spin_moment_μB_per_formula_unit": 2.0}, "list_of_orders": [{"order": "parallel spins", "energy_meV_per_magnetic_atom": 0}, {"order": "spins opposed in 1/4 of the Ir–Ir pairs at 5.72 Å", "energy_meV_per_magnetic_atom": 2.8}, {"order": "spins opposed in half of the Ir–Ir pairs at 5.72 Å", "energy_meV_per_magnetic_atom": 5.2}, {"order": "spins opposed in 2/3 of the Ir–Ir pairs at 5.72 Å", "energy_meV_per_magnetic_atom": 38}]}, "structure": {"cell": {"a": 8.089}, "sites": [["Sr", "8c", 0.25, 0.25, 0.25], ["In", "4a", 0, 0, 0], ["Ir", "4b", 0.5, 0.5, 0.5], ["O", "24e", 0.2592, 0, 0]], "relaxed_in": "r²SCAN", "starting_structure": "a calculated one from the Alexandria database"}, "ground_state": {"method": "r²SCAN", "program": "dft", "energy_above_hull_meV_per_atom": 49}, "notes_on_the_results": {"notes": ["By their coarse meshes of k-points, the list's energies can be several meV off.", "The polarisation is averaged over about 0.1 eV, and is negative since it favours the minority spin.", "This is the lowest state found from nine collinear starts. The list's distances and energies, per Ir, are from rougher runs with fewer k-points, on the structure relaxed from parallel spins. An order that turns over less often, as with two layers up and two down, or unevenly, as with one spin in four, lies closer to parallel spins, at +2.8 meV per Ir in the rougher runs, but isn't counted as the best other state. The list leaves out the state without moments, which lies at +228.", "The Ir ions lie on a symmetry axis and, by a rough count from the net moment, may have their d level partly filled. Uniform strains that split it led to no clearly lower state, but no run started from a Jahn–Teller distortion that alternates from ion to ion. So r²SCAN could have missed a gap that needs such a distortion, or an order of the orbitals or charges.", "It is a half-metal, with its gap in the majority spin.", "Spin–orbit coupling takes the ground state's density of states at the Fermi level from 0.39 to 0.26 per eV per atom.", "By the formula's charges, its Ir has four 5d electrons, and in an octahedron spin–orbit coupling usually leaves such an ion with no moment (J = 0). So the real crystal may well have no moments on Ir, and no order of them. In our tests K₂OsBr₆ and Ba₂YIrO₆ kept their moments even with the coupling, though both are really non-magnetic (Warzanowski et al., doi:10.1103/PhysRevB.108.125120, 2023; and Hammerath et al., arXiv:1707.06027, 2017)."]}}